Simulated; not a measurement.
{"formula": "Ba3V2S8", "space_group": "R-3m", "property": "spin–orbit splittings at the band edges", "method": {"name": "r²SCAN with spin–orbit coupling", "program": "dft", "known_error": "In our tests on 11 semiconductors with no atom heavier than tellurium, r²SCAN's split-off energies were typically 5% under the measured ones (in Carrier and Wei, arXiv:cond-mat/0403409), while its gaps are usually too narrow, and its spin splittings have had only one test against measurement (Sakano et al., arXiv:1205.3005)."}, "notes": ["The bands, and so the gap, were made self-consistent with spin–orbit coupling, with no atom moved.", "The crystal has an inversion, which with time reversal keeps every level twofold, so no band's spins are split.", "Coordinates of k are in the reciprocal axes of the conventional cell.", "The remaining notes are on the crystal's structure and ground state.", "The gap in r²SCAN+rVV10 is typically 20 to 30% too narrow, by our tests."], "structure": {"cell": {"a": 6.659, "c": 26.192}, "sites": [["Ba", "3a", 0, 0, 0], ["Ba", "6c", 0, 0, 0.2096], ["V", "6c", 0, 0, 0.4077], ["S", "6c", 0, 0, 0.3265], ["S", "18h", 0.1613, 0.8387, 0.1043]], "relaxed_in": "r²SCAN+rVV10", "starting_structure": "a calculated one from the Open Quantum Materials Database"}, "values": {"r²SCAN_gap_without_the_coupling_eV": 1.48, "r²SCAN_gap_with_the_coupling_eV": 1.48, "valence_top_at": "Γ", "conduction_bottom_at": "zone-boundary point k = (0.5, 0, 0.5)", "valence_spin_splitting_meV": 0, "valence_spin_splitting_coefficient_α_eV_Å": 0, "conduction_spin_splitting_meV": 0, "conduction_spin_splitting_coefficient_α_eV_Å": 0}, "ground_state": {"method": "r²SCAN+rVV10", "program": "dft", "energy_above_hull_meV_per_atom": 0, "magnetic_order": "none"}, "notes_on_the_results": {"notes": ["Without the coupling, neither edge is a threefold level that lies clear of the other bands, so no split-off energy is given."]}, "run_times": {"this_property": ["r²SCAN single point, 2 runs (13 atoms): 4 s (36 k-points) and 9 s (196 k-points) on 4 vCPUs (AMD EPYC).", "r²SCAN single point with band energies, 3 runs (13 atoms, 36 k-points): from 6 s (bands at 11 k-points) to 10 s (bands at 38 k-points) on 4 vCPUs (AMD EPYC), summing to 26 s.", "r²SCAN+SOC single point with band energies (13 atoms, 36 k-points, with a search for the band edges over many further k-points): 9 s on 16 vCPUs (AMD EPYC).", "Together these used 5.0 vCPU-minutes."]}}